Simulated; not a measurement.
{"formula": "CeY2Cu2Al7", "space_group": "R-3m", "property": "electric field gradients and quadrupole couplings", "method": {"name": "r²SCAN", "program": "dft", "known_error": "In our tests on 74 crystals, none a known magnet or with a U, 83 quadrupole couplings lay typically 10% from the measured ones, but small ones can be far off, and in four salts with nearly degenerate d orbitals Fe's Mössbauer splittings were mostly 1.6 to 3 times too large."}, "notes": ["The gradients are for atoms at rest. Vzz is the tensor's principal value of largest size. A coupling is the size of eQVzz/h, for the isotope's tabulated quadrupole moment Q (Stone, IAEA, INDC(NDS)-0833, 2021). A site's number counts its element's sites in the structure's order.", "Spin–orbit coupling is left out, which can move the gradients at and beside Ce. In our tests it moved some heavy elements' by next to nothing, and Bi's in Bi₂Se₃ by over half.", "The gradients are those of the magnetic state, whose order, uneven filling of the orbitals or slight distortion can give a site a gradient or an asymmetry that the structure's symmetry forbids. Where it makes a site's atoms differ, the largest is given. An NQR line leaves out the hyperfine field of that order, which would split it.", "The remaining notes are on the crystal's structure and ground state.", "r²SCAN leaves the 4f electron of trivalent Ce at the Fermi level, which can make an insulator a metal. A partly filled 4f shell has several states in r²SCAN, and a calculation can end in one that is up to 0.1 eV per atom above the lowest.", "r²SCAN can give a metal moments that are too large, or that the real one lacks, and can choose the wrong order."], "caution": "Some of these results are doubtful; see the notes after them.", "values": {"sites": {"Ce": {"Vzz_1e21_V_per_m2": null}, "Y": {"Vzz_1e21_V_per_m2": 0.33, "asymmetry": 0.0}, "Cu": {"Vzz_1e21_V_per_m2": -0.56, "asymmetry": 0.0, "Vzz_axis": "along c", "isotope": "63Cu", "quadrupole_coupling_size_MHz": 2.96, "highest_NQR_line_MHz": 1.48}, "Al1": {"Vzz_1e21_V_per_m2": 1.02, "asymmetry": 0.0, "isotope": "27Al", "quadrupole_coupling_size_MHz": 3.62, "highest_NQR_line_MHz": 1.09}, "Al2": {"Vzz_1e21_V_per_m2": 1.05, "asymmetry": 0.04, "isotope": "27Al", "quadrupole_coupling_size_MHz": 3.72, "highest_NQR_line_MHz": 1.11}}}, "structure": {"cell": {"a": 5.513, "c": 25.504}, "sites": [["Ce", "3a", 0, 0, 0], ["Y", "6c", 0, 0, 0.1418], ["Cu", "6c", 0, 0, 0.3353], ["Al", "3b", 0, 0, 0.5], ["Al", "18h", 0.1637, 0.8363, 0.2545]], "relaxed_in": "r²SCAN", "starting_structure": "a calculated one from the Open Quantum Materials Database"}, "ground_state": {"method": "r²SCAN", "program": "dft", "energy_above_hull_meV_per_atom": 0, "magnetic_order": "antiferromagnetic", "kind_of_order_is_decided_in_this_method": false}, "notes_on_the_results": {"notes": ["In 10²¹ V/m², Vzz comes out as +6.2 (asymmetry 0.00) at Ce. That isn't given as a value, since the f shell may be partly filled, and this calculation can't be relied on for which of its orbitals are filled.", "By Löwdin's projections, Cu's d orbitals hold 9.71 electrons, and dxy + dx²−y² − (dxz + dyz)/2 − dz² is +0.05, with z along the axis of Vzz. These counts move charge from anions to cations, so they compare only between sites with like neighbours, and to about 0.03 electron. A positive imbalance makes Vzz more positive, but uneven p orbitals, which aren't counted, often outweigh it.", "At Y, Al1 and Al2, a coarser mesh of k-points may change the gradient by up to a quarter, or by 0.04 × 10²¹ V/m² where it is small.", "The remaining notes are on the crystal's structure and ground state.", "The magnetic order is undecided, since the lowest states are too close to rank with confidence."]}, "run_times": {"this_property": ["r²SCAN single point with electric field gradients, 4 runs (24 atoms, spin-polarised): from 7.8 min (256 k-points) to 18 min (432 k-points) on 16 vCPUs (Intel Xeon), summing to 47 min.", "r²SCAN single point (24 atoms, 256 k-points, spin-polarised): 10 min on 16 vCPUs (Intel Xeon).", "Together these used 15 vCPU-hours."]}}